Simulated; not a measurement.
{"material": "amorphous SiO₂/largely crystalline HfO₂ with an oxide layer of 75% Zr and 25% P", "family": "dipole layers between amorphous silica and largely crystalline hafnia", "design": {"dopant": "P", "codopant": "Zr", "share": 75}, "added_cations_1e14_per_cm2": {"P": 1.81, "Zr": 5.44}, "method": "Learned potentials made this structure. NEP89 quenched the two films, and PET-MAD relaxed them, and then, with every mass set to 25 u, melted the middle of the stack at 5000 K, held it at 3200 K for 4.5 ps, cooled it to 1400 K in 9 ps and then to 100 K, and relaxed it. r²SCAN at 500 eV (PAW, Γ point, dipole correction) then relaxed it for up to 12 steps, towards 0.12 eV/Å. Atoms tagged 0 stayed where the potentials put them, and those tagged 2 moved as one body. The undoped stacks' and crystalline oxides' values were calculated beforehand in the DFT code, with the same PAW files. A threshold shift is the vacuum step of a blank, which is the same stack with a layer of HfO₂, less this stack's. In trials with P alone, no chain of bonds joined the silica to the hafnia in 3 of 16 cells. The shift of such a cell is that of two separate faces with the oxide between them, and not of a bonded gate stack.", "check_against_measurements": "This method missed its check: for six elements, differences between mean shifts were 0.32 V off, where 0.25 was allowed and predicting no change gives 0.44. That supports a large change's direction, and not its size. The other quantities are unchecked. No measured shift was compared for P. No measured shift was compared for Zr.", "limits": "There is no silicon channel, gate metal or fixed charge, and the layer was put at the interface by hand. The potentials have no explicit long-range electrostatics. PET-MAD's energies favour large dipoles more than r²SCAN's do, so it probably exaggerates differences between layers. The slab's free faces can set its gap. The melt's height is fixed by an assumed volume for each oxide, which the added thickness mostly repeats.", "note": "This is one small glass. Its step scatters from glass to glass by 0.6 to 1.2 V, depending on the layer, so only the mean of many is a prediction. A state's shares are as the DFT code divides it among the atoms, and another division would give other shares.", "zero_of_the_shifts": "The blank only adds HfO₂ to HfO₂, which should shift nothing, yet its vacuum step lies 0.26 ± 0.05 V from that of the stack with no layer, for an unknown cause. So the zero of these shifts is unsure by about that much, and those from the blank were mostly more negative than the measured ones. This layer's mean shift is negative from the blank and positive from the stack with no layer, so the calculation doesn't show which way it moves a threshold.", "threshold_shift_of_all_cells_V": {"mean": -0.114, "standard_error": 0.075, "cells": 125, "mean_from_the_stack_with_no_layer": 0.138}, "r2SCAN": {"vacuum_step_hafnia_less_silica_eV": -1.764, "slab_gap_eV": 4.29, "highest_filled_state_shares": {"O": 0.96, "Si": 0.03, "Hf": 0.0, "P": 0.0, "Zr": 0.01}, "lowest_empty_state_shares": {"O": 0.39, "Si": 0.0, "Hf": 0.41, "P": 0.0, "Zr": 0.19}, "threshold_shift_V": -0.058, "largest_force_left_eV_per_angstrom": 0.098, "dopants": {"P": {"effective_coordination_number": 3.87, "oxygen_bond_angstrom": 1.54, "share_of_its_oxygens_on_Si": 0.25, "share_of_its_oxygens_on_Hf": 0.38}, "Zr": {"effective_coordination_number": 5.07, "oxygen_bond_angstrom": 2.056, "share_of_its_oxygens_on_Si": 0.37, "share_of_its_oxygens_on_Hf": 0.56}}, "Si_O_Si_bridges": 41, "oxygens_on_one_Si": 14, "O_O_bonds": 0}, "structure_from_the_learned_potentials": {"cell_angstrom": [10.5, 10.5, 29.0], "elements": "O O Si O O O O O O Si Si Si Si O O Si O Si O O O Si Si O O Si O O Si O O O O Si O Si Si O O Si O O O O O O O O Si O O O Si O O O O Si Si Si Si O Si Si O O O O O Si O O Hf O O Hf O Hf Hf O O O Hf Hf O O Hf O Hf O Hf O O O Hf O Hf O O O O O Hf O O O O O O O O O O O O O O O O Hf O O Hf Hf O O O Hf O O Hf Hf O O O Hf O O Hf Hf O Hf Hf Hf O O P Zr O O O O O O Zr Zr Zr O O O O O Zr P O O O Zr O", "tags": "1100100101001000111011101110101010011110011010010110010101100001001110102121212121212111222222121111122122221112111121111112112222112222122121221111111111111111111111111", "positions_angstrom": [[10.235, 2.428, 10.198], [4.409, 8.476, 9.654], [0.344, 5.976, 5.963], [9.718, 9.804, 5.151], [4.177, 0.161, 11.196], [4.152, 6.838, 7.65], [7.251, 0.693, 5.036], [0.932, 4.683, 10.415], [0.529, 8.757, 7.27], [7.132, 9.995, 11.168], [0.458, 9.596, 8.642], [3.5, 6.407, 6.223], [4.631, 8.27, 15.792], [6.832, 5.11, 6.513], [0.654, 3.058, 7.694], [5.507, 4.121, 6.381], [6.96, 10.292, 9.567], [9.353, 8.159, 10.814], [7.938, 5.886, 8.742], [6.113, 8.684, 7.655], [2.231, 2.126, 9.741], [4.986, 4.048, 9.483], [7.69, 5.535, 10.267], [4.323, 5.068, 5.766], [0.337, 7.939, 11.49], [1.762, 8.167, 10.725], [5.756, 9.394, 15.821], [5.189, 3.599, 7.889], [0.824, 2.086, 8.994], [5.562, 2.706, 5.509], [4.112, 7.765, 14.343], [8.28, 10.356, 7.239], [7.335, 0.842, 12.069], [6.818, 10.139, 7.922], [4.544, 0.043, 5.119], [2.397, 5.398, 10.385], [8.306, 0.932, 13.378], [6.759, 1.589, 16.4], [9.684, 8.842, 9.366], [5.759, 1.071, 5.673], [3.595, 9.379, 7.27], [5.938, 8.963, 11.685], [4.861, 2.815, 10.498], [9.48, 6.137, 6.892], [3.515, 4.763, 9.445], [8.721, 3.647, 7.243], [3.735, 7.748, 5.261], [1.682, 9.406, 9.71], [0.486, 8.895, 5.636], [8.66, 4.351, 10.786], [8.344, 6.881, 10.94], [1.92, 6.02, 6.44], [4.563, 8.34, 8.074], [0.83, 6.074, 13.564], [1.916, 9.595, 5.191], [6.125, 5.056, 10.21], [0.292, 7.362, 5.066], [4.414, 9.105, 11.13], [7.449, 2.82, 15.546], [8.717, 0.44, 5.767], [3.476, 9.358, 5.641], [0.119, 4.393, 5.484], [10.071, 3.192, 6.478], [10.172, 3.841, 10.998], [9.642, 1.796, 5.766], [0.574, 0.648, 8.266], [2.058, 6.872, 9.829], [3.044, 8.333, 11.796], [8.14, 10.206, 14.392], [8.234, 5.179, 7.38], [3.261, 8.701, 16.618], [5.866, 0.78, 7.269], [6.55, 5.912, 22.438], [7.924, 7.775, 16.663], [4.801, 7.026, 22.147], [6.867, 6.872, 18.135], [6.548, 4.539, 23.91], [4.739, 4.717, 19.663], [1.302, 3.248, 23.538], [4.679, 0.465, 18.253], [3.052, 4.54, 23.909], [6.503, 0.37, 20.293], [8.301, 8.499, 23.534], [3.036, 1.902, 18.216], [1.303, 9.754, 21.951], [9.875, 9.409, 16.755], [8.423, 4.561, 19.775], [10.142, 3.519, 19.073], [3.049, 5.912, 22.435], [3.05, 9.789, 23.91], [10.051, 0.666, 22.434], [10.05, 4.542, 23.91], [3.051, 2.098, 23.964], [6.551, 7.348, 23.963], [1.402, 9.785, 19.746], [1.302, 4.503, 21.954], [9.854, 7.364, 17.577], [10.052, 5.677, 20.432], [3.555, 5.384, 17.977], [1.734, 0.577, 12.317], [3.106, 2.721, 13.228], [8.299, 4.504, 21.955], [8.301, 3.248, 23.537], [0.863, 5.635, 17.957], [10.051, 2.1, 23.962], [3.05, 7.348, 23.96], [4.801, 1.777, 22.147], [10.051, 7.351, 23.962], [8.67, 5.624, 17.987], [8.627, 7.896, 19.154], [6.019, 5.006, 18.015], [8.299, 9.753, 21.95], [10.041, 0.032, 20.202], [0.788, 8.062, 18.895], [6.093, 8.385, 19.198], [3.012, 0.458, 20.296], [8.3, 7.028, 22.146], [3.002, 5.729, 20.329], [6.588, 5.693, 20.246], [6.428, 1.618, 18.448], [3.89, 2.884, 16.436], [7.498, 2.893, 19.458], [10.381, 3.911, 17.125], [6.55, 0.663, 22.437], [2.341, 3.068, 19.61], [4.812, 2.859, 19.013], [10.05, 9.792, 23.903], [1.302, 8.499, 23.534], [4.8, 9.75, 21.953], [1.302, 1.78, 22.147], [8.23, 9.675, 19.843], [1.248, 4.665, 19.858], [4.802, 4.501, 21.952], [6.551, 2.098, 23.963], [6.551, 9.79, 23.909], [4.801, 8.496, 23.536], [1.456, 2.728, 17.002], [8.3, 1.779, 22.146], [3.05, 0.663, 22.438], [1.221, 9.594, 16.155], [1.3, 7.028, 22.145], [4.706, 9.695, 19.796], [10.05, 5.914, 22.438], [4.802, 3.247, 23.536], [8.996, 5.328, 14.26], [8.53, 9.292, 11.584], [10.339, 4.915, 13.851], [2.426, 3.045, 15.01], [6.395, 4.034, 15.413], [3.28, 5.092, 14.918], [7.828, 0.088, 18.126], [8.766, 3.142, 16.419], [1.762, 0.177, 17.908], [5.232, 6.957, 16.608], [3.324, 1.882, 11.378], [7.675, 9.78, 16.226], [2.5, 7.142, 17.953], [9.954, 0.948, 13.122], [0.825, 9.448, 14.091], [3.167, 8.449, 19.42], [3.035, 5.512, 11.882], [1.102, 7.567, 16.364], [2.794, 6.488, 13.548], [0.86, 0.383, 13.51], [1.382, 1.103, 14.831], [7.907, 2.321, 14.076], [10.422, 3.882, 12.638], [4.839, 4.783, 16.348], [0.581, 4.109, 15.005]]}, "structure_after_r2SCAN": {"cell_angstrom": [10.5, 10.5, 29.0], "elements": "O O Si O O O O O O Si Si Si Si O O Si O Si O O O Si Si O O Si O O Si O O O O Si O Si Si O O Si O O O O O O O O Si O O O Si O O O O Si Si Si Si O Si Si O O O O O Si O O Hf O O Hf O Hf Hf O O O Hf Hf O O Hf O Hf O Hf O O O Hf O Hf O O O O O Hf O O O O O O O O O O O O O O O O Hf O O Hf Hf O O O Hf O O Hf Hf O O O Hf O O Hf Hf O Hf Hf Hf O O P Zr O O O O O O Zr Zr Zr O O O O O Zr P O O O Zr O", "tags": "1100100101001000111011101110101010011110011010010110010101100001001110102121212121212111222222121111122122221112111121111112112222112222122121221111111111111111111111111", "positions_angstrom": [[10.113, 2.411, 10.131], [4.37, 8.513, 9.642], [0.344, 5.976, 5.963], [9.718, 9.804, 5.151], [4.032, 0.122, 11.31], [4.152, 6.838, 7.65], [7.251, 0.693, 5.036], [0.749, 4.704, 10.228], [0.529, 8.757, 7.27], [7.059, 9.964, 11.139], [0.458, 9.596, 8.642], [3.5, 6.407, 6.223], [4.196, 8.302, 15.74], [6.832, 5.11, 6.513], [0.654, 3.058, 7.694], [5.507, 4.121, 6.381], [6.924, 10.278, 9.55], [9.299, 8.164, 10.791], [7.898, 5.874, 8.734], [6.113, 8.684, 7.655], [2.139, 2.174, 9.798], [4.902, 4.049, 9.467], [7.59, 5.551, 10.252], [4.323, 5.068, 5.766], [0.294, 7.897, 11.433], [1.711, 8.121, 10.651], [5.308, 9.449, 15.757], [5.189, 3.599, 7.889], [0.768, 2.086, 8.992], [5.562, 2.706, 5.509], [3.685, 7.838, 14.282], [8.28, 10.356, 7.239], [7.155, 0.855, 11.964], [6.818, 10.139, 7.922], [4.544, 0.043, 5.119], [2.247, 5.358, 10.25], [8.041, 1.023, 13.309], [6.334, 1.668, 16.248], [9.661, 8.868, 9.359], [5.759, 1.071, 5.673], [3.595, 9.379, 7.27], [5.87, 8.944, 11.668], [4.742, 2.838, 10.513], [9.48, 6.137, 6.892], [3.417, 4.735, 9.36], [8.721, 3.647, 7.243], [3.735, 7.748, 5.261], [1.674, 9.404, 9.702], [0.486, 8.895, 5.636], [8.531, 4.341, 10.763], [8.268, 6.898, 10.908], [1.92, 6.02, 6.44], [4.563, 8.34, 8.074], [0.552, 6.121, 13.513], [1.916, 9.595, 5.191], [6.02, 5.09, 10.191], [0.292, 7.362, 5.066], [4.336, 9.084, 11.138], [7.042, 2.89, 15.405], [8.717, 0.44, 5.767], [3.476, 9.358, 5.641], [0.119, 4.393, 5.484], [10.071, 3.192, 6.478], [10.05, 3.836, 10.901], [9.642, 1.796, 5.766], [0.574, 0.648, 8.266], [1.978, 6.855, 9.709], [2.976, 8.242, 11.733], [7.828, 10.306, 14.323], [8.234, 5.179, 7.38], [2.834, 8.664, 16.607], [5.866, 0.78, 7.269], [5.928, 5.986, 22.32], [7.454, 7.826, 16.566], [4.179, 7.099, 22.029], [6.344, 6.935, 18.031], [5.927, 4.613, 23.792], [4.14, 4.757, 19.544], [0.68, 3.322, 23.42], [4.142, 0.514, 18.114], [2.43, 4.613, 23.791], [5.914, 0.444, 20.168], [7.679, 8.572, 23.416], [2.536, 1.944, 18.195], [0.682, 9.828, 21.833], [9.407, 9.463, 16.663], [7.826, 4.597, 19.634], [9.62, 3.567, 18.963], [2.428, 5.986, 22.318], [2.428, 9.863, 23.792], [9.429, 0.739, 22.316], [9.429, 4.616, 23.793], [2.429, 2.172, 23.847], [5.929, 7.422, 23.845], [0.814, 9.863, 19.64], [0.68, 4.577, 21.836], [9.336, 7.423, 17.517], [9.429, 5.732, 20.315], [3.13, 5.518, 17.852], [1.468, 0.594, 12.267], [2.931, 2.678, 13.255], [7.677, 4.577, 21.837], [7.679, 3.322, 23.42], [0.362, 5.672, 17.887], [9.429, 2.174, 23.844], [2.428, 7.422, 23.843], [4.179, 1.851, 22.03], [9.429, 7.425, 23.844], [8.14, 5.698, 17.897], [8.047, 7.97, 19.064], [5.565, 4.996, 17.939], [7.677, 9.827, 21.832], [9.44, 0.112, 20.089], [0.213, 8.12, 18.868], [5.491, 8.436, 19.074], [2.426, 0.59, 20.155], [7.678, 7.102, 22.028], [2.377, 5.864, 20.173], [5.984, 5.738, 20.15], [5.901, 1.673, 18.281], [3.49, 2.949, 16.407], [7.035, 2.867, 19.305], [9.968, 3.929, 17.025], [5.928, 0.736, 22.32], [1.926, 3.255, 19.521], [4.327, 2.889, 18.95], [9.428, 9.865, 23.786], [0.68, 8.572, 23.416], [4.178, 9.824, 21.835], [0.68, 1.854, 22.029], [7.646, 9.745, 19.74], [0.647, 4.722, 19.784], [4.18, 4.575, 21.834], [5.93, 2.172, 23.846], [5.93, 9.863, 23.791], [4.179, 8.57, 23.418], [1.032, 2.752, 16.938], [7.679, 1.853, 22.028], [2.428, 0.737, 22.32], [0.764, 9.609, 16.075], [0.678, 7.102, 22.028], [4.142, 9.772, 19.677], [9.428, 5.988, 22.32], [4.18, 3.321, 23.418], [8.687, 5.3, 13.96], [8.475, 9.302, 11.567], [10.079, 4.93, 13.719], [2.084, 3.044, 14.952], [5.994, 4.107, 15.269], [2.923, 5.086, 14.797], [7.274, 0.115, 18.004], [8.348, 3.227, 16.283], [1.235, 0.21, 17.807], [4.872, 6.972, 16.457], [3.229, 1.88, 11.419], [7.241, 9.825, 16.108], [1.973, 7.184, 17.974], [9.683, 1.074, 13.076], [0.426, 9.497, 14.009], [2.566, 8.561, 19.41], [2.775, 5.421, 11.79], [0.62, 7.612, 16.362], [2.514, 6.471, 13.419], [0.563, 0.428, 13.437], [1.077, 1.128, 14.77], [7.547, 2.409, 13.947], [10.358, 3.896, 12.531], [4.452, 4.833, 16.233], [0.233, 4.153, 14.938]]}, "run_times": ["melt and quench of 2 cells with the learned potential PET-MAD, 64 runs (169 atoms): 2,249 to 5,240 s each on 4 vCPUs (AMD EPYC, Intel Xeon).", "r²SCAN relaxation, 126 runs (169 atoms): 118 to 813 s each on 16 vCPUs (AMD EPYC, Intel Xeon).", "HSE06 single point, 3 runs (169 atoms): 500 to 731 s each on 16 vCPUs (AMD EPYC)."]}